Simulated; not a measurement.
{"series": "A metal's adatom takes a ligand from the terrace and desorbs (the metal and its face: Pt on Pt(111); the element that it takes: F; its other ligands, which are O atoms: 0; the atoms of that element on the cell's terrace: 4)", "what_changes": "the atoms of that element that it already has", "about": "These values are gathered from the members' own records, and the series may have further members that aren't given here. A pair of members is compared in the methods that have both. The methods disagree on it if two put it in opposite orders, each by more than any stated margin, and it's otherwise too close to tell if one is within that margin. Signs are counted likewise. A percentage is null where the mean size is within the margin. Agreement between methods doesn't show that they're right.", "quantities": [{"quantity": "the barrier to the ligand's uptake, from the lowest earlier minimum, in eV"}, {"quantity": "the reaction energy of the ligand's uptake, to the lowest adsorbed product found, in eV", "methods_and_checks": ["Plane-wave PAW DFT on slabs in the DFT code, with no zero-point terms. A learned potential proposed the structures, r²SCAN+rVV10 converged them, and any other method is a single point on those. This sort of step hasn't been checked against measurements. In a related check of 14 measured bonds of H, O, Cl and I atoms to metals, r²SCAN+rVV10 overbound by a mean 12% (28% in the four with a halogen), where RPBE erred by 5%. RPBE has no dispersion term, so can put a state that dispersion binds, as it does a large adsorbed molecule, far too high. The methods' agreement is therefore also counted without it."], "agreement": {"margin": 0.03, "all methods but RPBE": {"on_each_pair's_order": {"agree": 7, "disagree": 2, "too_close_to_tell": 1}}, "all methods": {"on_each_pair's_order": {"agree": 5, "disagree": 4, "too_close_to_tell": 1}}, "rev-vdW-DF2 against r²SCAN+rVV10": {"on_each_pair's_order": {"agree": 7, "disagree": 2, "too_close_to_tell": 1}, "mean_difference": -0.02, "mean_absolute_difference_as_percent_of_the_mean_size": 32.9}, "RPBE against r²SCAN+rVV10": {"on_each_pair's_order": {"agree": 5, "disagree": 4, "too_close_to_tell": 1}, "mean_difference": -0.09, "mean_absolute_difference_as_percent_of_the_mean_size": 87.2}}}, {"quantity": "the desorption energy of the lowest adsorbed product found, in eV", "methods_and_checks": ["Plane-wave PAW DFT on slabs in the DFT code, with no zero-point terms. A learned potential proposed the structures, r²SCAN+rVV10 converged them, and any other method is a single point on those. This sort of step hasn't been checked against measurements. In a related check of 14 measured bonds of H, O, Cl and I atoms to metals, r²SCAN+rVV10 overbound by a mean 12% (28% in the four with a halogen), where RPBE erred by 5%. RPBE has no dispersion term, so can put a state that dispersion binds, as it does a large adsorbed molecule, far too high. The methods' agreement is therefore also counted without it."], "agreement": {"margin": 0.03, "all methods but RPBE": {"on_each_pair's_order": {"agree": 7, "disagree": 0, "too_close_to_tell": 3}}, "all methods": {"on_each_pair's_order": {"agree": 5, "disagree": 2, "too_close_to_tell": 3}}, "rev-vdW-DF2 against r²SCAN+rVV10": {"on_each_pair's_order": {"agree": 7, "disagree": 0, "too_close_to_tell": 3}, "mean_difference": -0.682, "mean_absolute_difference_as_percent_of_the_mean_size": 19.8}, "RPBE against r²SCAN+rVV10": {"on_each_pair's_order": {"agree": 6, "disagree": 2, "too_close_to_tell": 2}, "mean_difference": -2.09, "mean_absolute_difference_as_percent_of_the_mean_size": 60.7}}}, {"quantity": "the reaction energy, to the product in the gas, in eV", "methods_and_checks": ["Plane-wave PAW DFT on slabs in the DFT code, with no zero-point terms. A learned potential proposed the structures, r²SCAN+rVV10 converged them, and any other method is a single point on those. This sort of step hasn't been checked against measurements. In a related check of 14 measured bonds of H, O, Cl and I atoms to metals, r²SCAN+rVV10 overbound by a mean 12% (28% in the four with a halogen), where RPBE erred by 5%. RPBE has no dispersion term, so can put a state that dispersion binds, as it does a large adsorbed molecule, far too high. The methods' agreement is therefore also counted without it."], "agreement": {"margin": 0.03, "all methods but RPBE": {"on_each_pair's_order": {"agree": 8, "disagree": 2}}, "all methods": {"on_each_pair's_order": {"agree": 6, "disagree": 3, "too_close_to_tell": 1}}, "rev-vdW-DF2 against r²SCAN+rVV10": {"on_each_pair's_order": {"agree": 8, "disagree": 2}, "mean_difference": -0.698, "mean_absolute_difference_as_percent_of_the_mean_size": 20.1}, "RPBE against r²SCAN+rVV10": {"on_each_pair's_order": {"agree": 6, "disagree": 3, "too_close_to_tell": 1}, "mean_difference": -2.18, "mean_absolute_difference_as_percent_of_the_mean_size": 63.0}}}]}